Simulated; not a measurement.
{"material": "amorphous SiO₂/largely crystalline HfO₂ with an oxide layer of 50% Ga and 50% Ti", "family": "dipole layers between amorphous silica and largely crystalline hafnia", "design": {"dopant": "Ga", "codopant": "Ti", "share": 50}, "added_cations_1e14_per_cm2": {"Ga": 3.63, "Ti": 3.63}, "method": "Learned potentials made this structure. NEP89 quenched the two films, and PET-MAD relaxed them, and then, with every mass set to 25 u, melted the middle of the stack at 5000 K, held it at 3200 K for 4.5 ps, cooled it to 1400 K in 9 ps and then to 100 K, and relaxed it. r²SCAN at 500 eV (PAW, Γ point, dipole correction) then relaxed it for up to 12 steps, towards 0.12 eV/Å. Atoms tagged 0 stayed where the potentials put them, and those tagged 2 moved as one body. The undoped stacks' and crystalline oxides' values were calculated beforehand in the DFT code, with the same PAW files. A threshold shift is the vacuum step of a blank, which is the same stack with a layer of HfO₂, less this stack's.", "check_against_measurements": "This method missed its check: for six elements, differences between mean shifts were 0.32 V off, where 0.25 was allowed and predicting no change gives 0.44. That supports a large change's direction, and not its size. The other quantities are unchecked. No measured shift was compared for Ga. Measured with Ti alone, in other stacks: about +0.25 V for 1 nm of its oxide (Maeng et al., Applied Physics Letters 96, 082905, 2010).", "limits": "There is no silicon channel, gate metal or fixed charge, and the layer was put at the interface by hand. The potentials have no explicit long-range electrostatics. PET-MAD's energies favour large dipoles more than r²SCAN's do, so it probably exaggerates differences between layers. The slab's free faces can set its gap. The melt's height is fixed by an assumed volume for each oxide, which the added thickness mostly repeats.", "note": "This is one small glass. Its step scatters from glass to glass by 0.6 to 1.2 V, depending on the layer, so only the mean of many is a prediction. A state's shares are as the DFT code divides it among the atoms, and another division would give other shares.", "zero_of_the_shifts": "The blank only adds HfO₂ to HfO₂, which should shift nothing, yet its vacuum step lies 0.26 ± 0.05 V from that of the stack with no layer, for an unknown cause. So the zero of these shifts is unsure by about that much, and those from the blank were mostly more negative than the measured ones.", "threshold_shift_of_all_cells_V": {"mean": 0.102, "standard_error": 0.063, "cells": 127, "mean_from_the_stack_with_no_layer": 0.364}, "r2SCAN": {"vacuum_step_hafnia_less_silica_eV": -1.391, "slab_gap_eV": 2.865, "highest_filled_state_shares": {"O": 0.94, "Si": 0.0, "Hf": 0.05, "Ti": 0.0, "Ga": 0.0}, "lowest_empty_state_shares": {"O": 0.2, "Si": 0.0, "Hf": 0.03, "Ti": 0.77, "Ga": 0.0}, "threshold_shift_V": 0.101, "largest_force_left_eV_per_angstrom": 0.104, "dopants": {"Ga": {"effective_coordination_number": 4.27, "oxygen_bond_angstrom": 1.867, "share_of_its_oxygens_on_Si": 0.25, "share_of_its_oxygens_on_Hf": 0.75}, "Ti": {"effective_coordination_number": 4.63, "oxygen_bond_angstrom": 1.895, "share_of_its_oxygens_on_Si": 0.33, "share_of_its_oxygens_on_Hf": 0.72}}, "Si_O_Si_bridges": 42, "oxygens_on_one_Si": 12, "O_O_bonds": 0}, "structure_from_the_learned_potentials": {"cell_angstrom": [10.5, 10.5, 29.0], "elements": "O O O Si O Si Si Si Si O O O Si O O Si O O Si O Si O O Si O Si O Si O Si O O O O O Si O O Si O Si O O O O O O Si O O O O O O O Si O Si Si Si Si O Si O O O O O Si O O O O Hf O Hf Hf O O O O O O O O O Hf Hf O O O Hf O Hf O O O O Hf O Hf O O O Hf O Hf Hf O O O O Hf Hf Hf O Hf Hf O Hf O O O Hf Hf Hf O O O Hf O Hf O O O O O O O O Hf O O O O O O Ti Ga O O Ti O O Ti O Ga O O Ga O O Ti O O Ga", "tags": "1010011110010111110000110000100011111101010100100001000111101011010101002212212212222111212111222221221121112122122111121111221212211121211112221111111111111111111111", "positions_angstrom": [[2.819, 5.472, 10.376], [8.64, 5.703, 7.691], [1.912, 9.674, 9.274], [5.654, 4.928, 6.881], [6.681, 10.021, 8.99], [5.482, 0.542, 9.034], [0.168, 3.986, 11.942], [3.417, 6.652, 11.348], [1.637, 4.862, 9.432], [6.353, 4.644, 8.327], [8.553, 8.902, 7.572], [0.44, 2.465, 12.317], [1.719, 0.686, 8.672], [7.942, 1.141, 11.694], [7.493, 6.216, 11.878], [8.93, 10.363, 11.469], [4.3, 9.946, 8.816], [10.457, 0.048, 11.982], [2.967, 1.622, 6.102], [2.766, 3.223, 5.792], [8.082, 9.222, 9.07], [2.188, 3.916, 8.16], [8.033, 7.794, 9.865], [1.146, 1.155, 11.693], [8.873, 7.211, 5.543], [7.969, 4.474, 8.537], [9.904, 9.843, 5.531], [2.728, 4.519, 6.745], [9.132, 4.233, 12.409], [0.227, 0.651, 6.072], [0.451, 7.987, 6.913], [4.494, 1.259, 5.609], [6.66, 3.518, 11.7], [9.11, 10.169, 9.869], [8.358, 4.537, 10.049], [3.226, 8.749, 9.134], [1.491, 1.452, 10.11], [6.265, 4.981, 14.472], [8.563, 2.838, 6.15], [2.402, 0.913, 12.686], [8.208, 5.837, 6.12], [5.543, 1.358, 10.467], [2.876, 1.287, 7.697], [5.855, 1.579, 13.194], [8.455, 3.114, 7.763], [5.592, 3.574, 6.015], [2.283, 7.28, 12.376], [9.53, 8.482, 6.359], [0.432, 0.506, 7.688], [6.58, 5.996, 6.073], [1.726, 0.815, 5.41], [3.81, 7.929, 10.408], [4.114, 5.325, 7.006], [0.811, 6.047, 8.699], [7.326, 1.817, 5.734], [8.44, 7.486, 11.416], [4.502, 6.781, 14.654], [4.337, 1.331, 17.028], [4.811, 5.501, 13.735], [1.43, 6.865, 7.447], [6.474, 1.882, 11.71], [1.761, 5.754, 6.296], [7.825, 4.644, 11.565], [0.563, 4.127, 10.379], [8.563, 4.352, 5.464], [10.1, 7.982, 14.329], [5.712, 1.647, 7.848], [4.693, 6.071, 12.182], [5.797, 2.002, 6.277], [8.283, 8.985, 12.105], [2.737, 7.598, 8.077], [9.898, 2.016, 5.768], [8.165, 3.038, 21.776], [9.639, 10.036, 23.161], [0.87, 0.033, 15.03], [9.64, 3.037, 23.161], [1.801, 8.286, 22.058], [1.666, 4.614, 19.889], [0.434, 4.785, 23.528], [2.914, 6.536, 21.773], [3.117, 6.505, 18.4], [5.635, 6.538, 21.579], [8.493, 1.288, 23.589], [3.242, 4.787, 23.587], [8.163, 6.54, 21.777], [7.822, 10.497, 14.511], [2.803, 4.449, 18.14], [2.943, 10.114, 19.508], [0.434, 8.287, 23.531], [6.822, 7.873, 19.773], [5.634, 10.037, 21.58], [10.3, 9.504, 18.981], [9.29, 4.708, 15.648], [0.553, 6.407, 19.448], [0.388, 3.036, 21.573], [5.682, 1.286, 23.536], [2.916, 3.037, 21.773], [8.494, 8.289, 23.59], [4.388, 3.036, 23.163], [9.71, 1.003, 19.408], [7.052, 1.288, 22.065], [3.241, 1.288, 23.586], [4.334, 4.747, 19.544], [1.487, 10.353, 18.133], [7.053, 4.788, 22.063], [4.158, 2.771, 17.861], [3.951, 6.992, 16.521], [10.137, 2.889, 16.214], [0.385, 10.036, 21.574], [3.13, 8.679, 16.295], [0.386, 6.537, 21.574], [8.495, 4.789, 23.588], [8.098, 1.151, 18.207], [7.05, 8.288, 22.066], [1.804, 4.785, 22.058], [3.991, 8.492, 19.958], [9.416, 9.604, 15.336], [9.973, 6.695, 16.158], [5.67, 7.184, 17.644], [4.385, 10.036, 23.164], [0.631, 5.887, 17.552], [1.129, 3.117, 17.672], [9.76, 4.777, 19.747], [4.912, 6.862, 19.587], [1.802, 1.287, 22.057], [9.639, 6.537, 23.16], [9.394, 1.009, 16.5], [5.683, 4.786, 23.533], [1.096, 6.182, 14.924], [4.386, 6.535, 23.163], [5.638, 3.036, 21.579], [5.67, 3.308, 19.304], [0.124, 8.72, 16.924], [1.898, 1.415, 20.022], [3.241, 8.287, 23.585], [3.119, 5.052, 16.288], [0.434, 1.288, 23.529], [6.642, 3.863, 17.471], [9.065, 3.054, 18.066], [6.817, 1.64, 19.65], [0.257, 2.864, 19.501], [2.913, 10.037, 21.774], [8.162, 10.038, 21.777], [5.682, 8.287, 23.538], [1.24, 2.964, 14.938], [4.263, 0.26, 18.23], [8.304, 8.147, 16.234], [7.6, 7.815, 18.118], [1.728, 9.713, 16.43], [3.728, 4.303, 13.809], [8.158, 6.023, 17.391], [6.749, 1.35, 14.759], [9.965, 7.016, 11.743], [1.06, 4.974, 12.852], [0.7, 6.874, 13.122], [5.882, 1.21, 16.434], [8.284, 4.72, 18.686], [3.254, 1.093, 15.855], [6.931, 4.761, 19.922], [2.142, 4.633, 14.644], [8.237, 9.685, 18.301], [1.349, 8.391, 19.862], [7.349, 4.468, 15.841], [7.845, 2.771, 15.223], [9.428, 7.609, 19.065], [2.086, 1.336, 14.424]]}, "structure_after_r2SCAN": {"cell_angstrom": [10.5, 10.5, 29.0], "elements": "O O O Si O Si Si Si Si O O O Si O O Si O O Si O Si O O Si O Si O Si O Si O O O O O Si O O Si O Si O O O O O O Si O O O O O O O Si O Si Si Si Si O Si O O O O O Si O O O O Hf O Hf Hf O O O O O O O O O Hf Hf O O O Hf O Hf O O O O Hf O Hf O O O Hf O Hf Hf O O O O Hf Hf Hf O Hf Hf O Hf O O O Hf Hf Hf O O O Hf O Hf O O O O O O O O Hf O O O O O O Ti Ga O O Ti O O Ti O Ga O O Ga O O Ti O O Ga", "tags": "1010011110010111110000110000100011111101010100100001000111101011010101002212212212222111212111222221221121112122122111121111221212211121211112221111111111111111111111", "positions_angstrom": [[2.798, 5.454, 10.349], [8.64, 5.703, 7.691], [1.927, 9.682, 9.288], [5.654, 4.928, 6.881], [6.681, 10.021, 8.99], [5.476, 0.533, 9.015], [0.12, 3.974, 11.892], [3.411, 6.634, 11.296], [1.618, 4.847, 9.416], [6.353, 4.644, 8.327], [8.553, 8.902, 7.572], [0.367, 2.452, 12.271], [1.719, 0.686, 8.672], [7.892, 1.13, 11.687], [7.477, 6.224, 11.885], [8.896, 10.367, 11.457], [4.308, 9.927, 8.768], [10.417, 0.046, 11.98], [2.967, 1.622, 6.102], [2.766, 3.223, 5.792], [8.082, 9.222, 9.07], [2.188, 3.916, 8.16], [8.004, 7.798, 9.861], [1.103, 1.152, 11.663], [8.873, 7.211, 5.543], [7.969, 4.474, 8.537], [9.904, 9.843, 5.531], [2.728, 4.519, 6.745], [9.098, 4.234, 12.398], [0.227, 0.651, 6.072], [0.451, 7.987, 6.913], [4.494, 1.259, 5.609], [6.639, 3.516, 11.663], [9.104, 10.175, 9.864], [8.349, 4.556, 10.049], [3.233, 8.748, 9.12], [1.452, 1.46, 10.088], [6.214, 4.897, 14.319], [8.563, 2.838, 6.15], [2.365, 0.913, 12.635], [8.208, 5.837, 6.12], [5.508, 1.351, 10.444], [2.876, 1.287, 7.697], [5.755, 1.602, 13.141], [8.455, 3.114, 7.763], [5.592, 3.574, 6.015], [2.301, 7.244, 12.356], [9.53, 8.482, 6.359], [0.432, 0.506, 7.688], [6.58, 5.996, 6.073], [1.726, 0.815, 5.41], [3.812, 7.927, 10.39], [4.114, 5.325, 7.006], [0.811, 6.047, 8.699], [7.326, 1.817, 5.734], [8.422, 7.482, 11.402], [4.483, 6.722, 14.522], [4.232, 1.345, 16.968], [4.764, 5.434, 13.613], [1.43, 6.865, 7.447], [6.43, 1.885, 11.681], [1.761, 5.754, 6.296], [7.793, 4.652, 11.555], [0.52, 4.111, 10.332], [8.563, 4.352, 5.464], [10.056, 7.969, 14.225], [5.712, 1.647, 7.848], [4.701, 6.014, 12.07], [5.797, 2.002, 6.277], [8.272, 8.982, 12.099], [2.737, 7.598, 8.077], [9.898, 2.016, 5.768], [7.885, 3.047, 21.634], [9.359, 10.046, 23.019], [0.771, 0.034, 14.934], [9.361, 3.046, 23.019], [1.522, 8.296, 21.916], [1.404, 4.657, 19.76], [0.155, 4.794, 23.386], [2.635, 6.546, 21.631], [3.018, 6.527, 18.19], [5.356, 6.548, 21.437], [8.214, 1.297, 23.447], [2.963, 4.796, 23.445], [7.883, 6.549, 21.635], [7.629, 10.471, 14.449], [2.564, 4.515, 18.013], [2.732, 10.1, 19.396], [0.154, 8.297, 23.39], [6.61, 7.877, 19.617], [5.355, 10.046, 21.438], [10.077, 9.532, 18.803], [9.192, 4.668, 15.525], [0.21, 6.395, 19.343], [0.108, 3.045, 21.431], [5.403, 1.296, 23.394], [2.637, 3.046, 21.631], [8.214, 8.298, 23.448], [4.109, 3.045, 23.021], [9.466, 0.988, 19.217], [6.772, 1.297, 21.923], [2.962, 1.297, 23.444], [4.078, 4.761, 19.444], [1.324, 10.325, 17.977], [6.774, 4.797, 21.921], [3.966, 2.781, 17.762], [3.829, 6.978, 16.338], [9.992, 2.826, 16.068], [0.106, 10.045, 21.432], [3.012, 8.671, 16.074], [0.106, 6.547, 21.432], [8.215, 4.799, 23.446], [7.795, 1.157, 17.996], [6.77, 8.298, 21.924], [1.524, 4.794, 21.916], [3.766, 8.469, 19.823], [9.277, 9.587, 15.202], [9.849, 6.655, 16.025], [5.531, 7.206, 17.464], [4.106, 10.046, 23.022], [0.522, 5.908, 17.453], [0.915, 3.128, 17.562], [9.468, 4.759, 19.588], [4.722, 6.865, 19.422], [1.523, 1.296, 21.915], [9.359, 6.547, 23.019], [9.256, 0.939, 16.378], [5.404, 4.795, 23.391], [1.004, 6.147, 14.843], [4.107, 6.545, 23.021], [5.358, 3.045, 21.437], [5.405, 3.318, 19.223], [-0.044, 8.693, 16.794], [1.628, 1.407, 19.882], [2.961, 8.296, 23.443], [3.005, 5.022, 16.147], [0.154, 1.297, 23.387], [6.435, 3.884, 17.333], [8.838, 3.022, 17.888], [6.606, 1.667, 19.515], [0.004, 2.832, 19.352], [2.634, 10.046, 21.632], [7.883, 10.047, 21.635], [5.402, 8.296, 23.396], [1.145, 2.932, 14.862], [4.076, 0.27, 18.157], [8.185, 8.105, 16.051], [7.384, 7.828, 17.936], [1.562, 9.611, 16.303], [3.659, 4.262, 13.686], [7.982, 5.983, 17.21], [6.595, 1.332, 14.723], [9.954, 7.004, 11.669], [1.04, 4.957, 12.777], [0.68, 6.873, 13.057], [5.851, 1.212, 16.514], [8.004, 4.671, 18.511], [3.318, 1.132, 15.673], [6.664, 4.794, 19.771], [2.063, 4.58, 14.525], [7.979, 9.692, 18.088], [1.077, 8.384, 19.726], [7.24, 4.456, 15.748], [7.736, 2.715, 15.176], [9.169, 7.627, 18.869], [2.027, 1.314, 14.37]]}, "run_times": ["melt and quench of 2 cells with the learned potential PET-MAD, 64 runs (166 atoms): 3,446 to 5,649 s each on 4 vCPUs (AMD EPYC).", "r²SCAN relaxation, 128 runs (166 atoms): 92 to 744 s each on 16 vCPUs (AMD EPYC, Intel Xeon).", "HSE06 single point, 4 runs (166 atoms): 446 to 1,304 s each on 16 vCPUs (AMD EPYC, Intel Xeon)."]}